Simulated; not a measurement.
{"formula": "Ti3MoAu", "space_group": "Cmcm", "property": "orbital make-up of the electronic states", "method": {"name": "r²SCAN, with Löwdin's projections of the states", "program": "our DFT code", "known_error": "In our tests on 61 crystals, our DFT code and VASP agreed within 0.05 eV on a centre and 1 point on a share nine times in ten, but another choice of orbitals often changes a share by 10 to 60% of itself, and typically moves a centre by 0.1 eV, or by 0.3 for an early metal's d and 0.7 for a metal's p."}, "notes": ["Our DFT code projects the states on free atoms' orbitals, made orthogonal by Löwdin's method, and our own script averages over energy, so counts and shares are approximate.", "A shell's centre is the mean energy of the middle 80% of its filled states, over all its element's atoms, and its marks are the means around their 10% and 90% points. Its count includes its share of the bonds, so a formally empty shell has one too.", "Energies are from the Fermi level, and states are counted down to −12 eV, or −17 for Ti 3d and Mo 4d. A shell may have gaps between its marks, so its centre is a mean and needn't be a level. Weight in a distant band can pull a mark far out, and the centre too.", "Densities of states are of both spins, and are converged to about 5%, except beside narrow peaks and in dips. Those at the Fermi level are averaged over about 0.1 eV, so beside a steep edge they take in its tail.", "The rest of the states lies in shells that aren't named, such as most elements' outer s, or in no orbital, as between the atoms. Most metals' empty p shells aren't projected on, so their neighbours' counts and shares take in part of that weight.", "These states are calculated without spin–orbit coupling, which would split Au 5d."], "structure": {"cell": {"a": 4.462, "b": 16.199, "c": 4.455}, "sites": [["Ti", "4c", 0, 0.0522, 0.25], ["Ti", "4c", 0, 0.2496, 0.25], ["Ti", "4c", 0, 0.4468, 0.25], ["Mo", "4c", 0, 0.8472, 0.25], ["Au", "4c", 0, 0.6499, 0.25]], "relaxed_in": "r²SCAN", "starting_structure": "a calculated one from the Alexandria database"}, "values": {"filled_shells": {"Ti 3d": {"electrons_per_atom": 2.9, "centre_eV": -1.43, "lower_mark_eV": -4.4, "upper_mark_eV": -0.4}, "Mo 4d": {"electrons_per_atom": 5.7, "centre_eV": -1.65, "lower_mark_eV": -4.0, "upper_mark_eV": -0.8}, "Au 5d": {"electrons_per_atom": 9.4, "centre_eV": -5.88, "lower_mark_eV": -6.2, "upper_mark_eV": -4.9}}, "states_at_the_fermi_level_per_eV_per_atom": 0.67, "mean_states_per_eV_per_atom_in_ranges_from_the_fermi_level": {"−1.5 to 0 eV": 1.28, "−0.3 to 0 eV": 0.65, "0 to 0.3 eV": 0.82, "0 to 1.5 eV": 1.02}, "shares_at_the_fermi_level_percent": {"Ti 3d": 62, "Mo 4d": 12, "Au 5d": 6, "the rest": 19}, "states_at_the_fermi_level_per_eV_per_atom_of_its_element": {"Ti 3d": 0.7, "Mo 4d": 0.4, "Au 5d": 0.21}}, "ground_state": {"method": "r²SCAN", "program": "our DFT code", "energy_above_hull_meV_per_atom": 76, "magnetic_order": "none"}, "notes_on_the_results": {"notes": ["Within 1.5 eV of the Fermi level the density of states, per eV and atom and averaged over about 0.1 eV, is highest (2.10) at −1.30 eV. It stays above half of that from −1.58 to −0.38 eV, which reaches beyond those 1.5 eV. Within 1.5 eV of the Fermi level it is lowest (0.54) at +0.75 eV."]}, "run_times": {"this_property": ["Our DFT code, r²SCAN single point with density of states (10 atoms, 8×8×8 k-mesh, 15×15×15 k-mesh for the density of states): 30 s on 16 vCPUs (AMD EPYC)."]}}